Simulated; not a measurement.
{"formula": "C18H12CrN3O2", "space_group": "P-1", "property": "Bader charges", "method": {"name": "r²SCAN+rVV10, with Bader's analysis of the density", "program": "our DFT code", "known_error": "In our tests on over 100 crystals, our DFT code's and VASP's mean charges of an element differed by 0.01 e in the median, and by about 0.3 e at most, in perchlorates, where our DFT code's match a calculation with all the electrons."}, "notes": ["Sites are numbered by element in the order of the structure's list, and are given only where an element's atoms differ by 0.05 e or more.", "A Bader charge is not an oxidation state: in a salt it's usually smaller, and in an alloy it also counts how the atoms share the space.", "Our own script averages the atoms' charges, and gives any maximum of the density on a bond between two like atoms of a non-metal or metalloid to those atoms.", "The remaining notes are on the crystal's structure and ground state.", "Without a U, the gap in r²SCAN+rVV10 of a compound with moments on an open d shell can be several times too narrow.", "r²SCAN+rVV10 can choose the wrong magnetic order, or give one to a crystal that really has none."], "caution": "The crystal's structure or ground state is in some doubt; see the notes after the results.", "values": {"mean_charges_e": {"N": -1.15, "H": 0.08, "Cr": 1.81, "C": 0.17, "O": -1.2}, "charges_of_unlike_sites_e": {"N1": -1.37, "N2": -1.36, "N3": -0.73, "H1": 0.09, "H2": 0.1, "H3": 0.05, "H4": 0.07, "H5": 0.09, "H6": 0.05, "H7": 0.1, "H8": 0.06, "H9": 0.1, "H10": 0.09, "H11": 0.05, "H12": 0.06, "C1": 0.56, "C2": 0.67, "C3": 0.45, "C4": -0.01, "C5": 0.69, "C6": -0.01, "C7": -0.03, "C8": 0.46, "C9": 0.56, "C10": -0.04, "C11": 0.0, "C12": -0.03, "C13": 0.01, "C14": -0.02, "C15": -0.04, "C16": -0.02, "C17": -0.03, "C18": -0.03}, "mean_basin_volumes_Å3": {"N": 15.5, "H": 6.4, "Cr": 8.2, "C": 10.0, "O": 15.1}}, "structure": {"cell": {"a": 7.109, "b": 8.138, "c": 12.974, "alpha": 80.45, "beta": 76.49, "gamma": 74.74}, "sites": [["N", "2i", 0.0117, 0.3601, 0.1797], ["N", "2i", 0.2212, 0.9927, 0.6266], ["N", "2i", 0.3669, 0.7166, 0.7738], ["H", "2i", 0.0768, 0.4387, 0.7311], ["H", "2i", 0.1245, 0.7421, 0.1374], ["H", "2i", 0.2122, 0.6176, 0.4119], ["H", "2i", 0.2203, 0.917, 0.9848], ["H", "2i", 0.2268, 0.1658, 0.7228], ["H", "2i", 0.2792, 0.8203, 0.2509], ["H", "2i", 0.2923, 0.3911, 0.5702], ["H", "2i", 0.3214, 0.1081, 0.2631], ["H", "2i", 0.3341, 0.6221, 0.9705], ["H", "2i", 0.3283, 0.325, 0.384], ["H", "2i", 0.4316, 0.0683, 0.8469], ["H", "2i", 0.4501, 0.3653, 0.8591], ["Cr", "2i", 0.1692, 0.7926, 0.7365], ["C", "2i", 0.0155, 0.5153, 0.1958], ["C", "2i", 0.1143, 0.122, 0.084], ["C", "2i", 0.1273, 0.2907, 0.0911], ["C", "2i", 0.1324, 0.6132, 0.1222], ["C", "2i", 0.214, 0.7893, 0.5199], ["C", "2i", 0.2269, 0.0445, 0.9949], ["C", "2i", 0.2308, 0.7427, 0.4195], ["C", "2i", 0.2372, 0.9554, 0.5262], ["C", "2i", 0.2406, 0.1442, 0.6409], ["C", "2i", 0.2465, 0.5472, 0.0303], ["C", "2i", 0.249, 0.3803, 0.0122], ["C", "2i", 0.2692, 0.8589, 0.3284], ["C", "2i", 0.2754, 0.0725, 0.4349], ["C", "2i", 0.2773, 0.2687, 0.5548], ["C", "2i", 0.2908, 0.0205, 0.3341], ["C", "2i", 0.2953, 0.2329, 0.4524], ["C", "2i", 0.3467, 0.1335, 0.9155], ["C", "2i", 0.3594, 0.2975, 0.9218], ["O", "2i", 0.0042, 0.9479, 0.8362], ["O", "2i", 0.177, 0.6918, 0.6107]], "relaxed_in": "r²SCAN+rVV10", "starting_structure": "a measured one from the Crystallography Open Database"}, "ground_state": {"method": "r²SCAN+rVV10", "program": "our DFT code", "energy_above_hull_meV_per_atom": 242, "magnetic_order": "ferromagnetic", "kind_of_order_is_decided_in_this_method": false}, "notes_on_the_results": {"notes": ["The basins leave out 2% of the cell, where the density is under 0.001 electrons per bohr³.", "The remaining notes are on the crystal's structure and ground state.", "The magnetic order is undecided, since the lowest states are too close to rank with confidence. The spins lie 7.1 Å or more apart and hardly couple, so they would be paramagnetic at all but the lowest temperatures."]}, "run_times": {"this_property": ["Our DFT code, r²SCAN+rVV10 single point with Bader charges (72 atoms, 72 k-points, spin-polarised): 1.7 min on 16 vCPUs (AMD EPYC)."]}}